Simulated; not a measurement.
{"formula": "FeNiGa2", "space_group": "P4/mmm", "property": "relaxed structure and formation energy", "method": {"name": "r²SCAN", "program": "dft", "known_error": "On magnetic metals in our tests, it missed measured formation enthalpies by 0.08 eV per atom and volumes by 2% on average. Its competing phases and elements may have used any of our builds. Put on one zero, their energies agreed within 0.13 meV per atom in nine of ten, but about one magnetic run in fifty ended in another state."}, "notes": ["A learned potential took the relaxation's first steps, and DFT finished it. No distortion of lower symmetry was looked for, except any that an order of spins or orbitals brings, so the crystal may be unstable against one.", "The hull is built from a list of measured and predicted phases of these elements, in the same method. Most of those were relaxed by a learned potential and then loosely by DFT, which in a few left the potential's cell as it was.", "In our tests the cohesive energies of 22 transition metals missed by 0.4 eV per atom on average, and a compound carries its elements' errors in proportion.", "The states at the Fermi level are averaged over about 0.1 eV.", "The formation energy is relative to ferromagnetic bcc Fe, ferromagnetic fcc Ni and α-Ga.", "r²SCAN puts the magnetic metals Cr, Fe and Co too low in energy beside many of their compounds, so one that has been made can seem unstable, most of all where that element is among its competing phases. In our tests, the formation energies of CoSb, Co₂P, Zr₂Co, HfCo₂, FeGe, FeSi and Cr₃Si lay about 0.1 to 0.2 eV per atom above measured ones, but those of Pt's alloys with Cr or Fe (CrPt₃, FePt, FePt₃ and Fe₃Pt) lay about as far below.", "r²SCAN can give a metal moments that are too large, or that the real one lacks, and can choose the wrong order."], "caution": "Some of these results are doubtful; see the notes after them.", "values": {"formation_energy_eV_per_atom": -0.2, "energy_above_hull_meV_per_atom": 112, "cohesive_energy_eV_per_atom": 3.95, "band_gap_eV": 0.0, "states_at_fermi_level_per_eV_per_atom": 0.44, "unenhanced_sommerfeld_coefficient_mJ_per_K2_per_mol_of_atoms": 1.04, "density_g_per_cm3": 8.47, "volume_Å3_per_atom": 12.45, "magnetic_order": "ferromagnetic", "kind_of_order_is_decided_in_this_method": true, "net_moment_μB_per_formula_unit": 2.31, "dimensions_of_bonding": 3, "is_polar": false, "nearest_neighbours_Å": {"Ni–Ga": 2.52, "Fe–Fe": 2.65}, "neighbours": {"Fe": "4 Fe at 2.65 Å and 8 Ga at 2.65 Å [cuboctahedron]", "Ni": "8 Ga at 2.52 Å and 4 Ni at 2.65 Å [cuboctahedron]", "Ga": "4 Ni at 2.52 Å, 4 Ga at 2.65 Å and 4 Fe at 2.65 Å [cuboctahedron]"}, "shortest_distances_of_other_pairs_Å": {"Fe–Ni": 3.56}, "lowest_mixture_of_other_formulas": [{"formula": "Ni2Ga3", "space_group": "P-3m1", "share_of_atoms": 0.625, "formation_energy_eV_per_atom": -0.426, "structure_is_from": "the Materials Project"}, {"formula": "Fe3Ga", "space_group": "Pm-3m", "share_of_atoms": 0.278, "formation_energy_eV_per_atom": -0.126, "structure_is_from": "the Materials Project"}, {"formula": "Fe3Ga4", "space_group": "C2/m", "share_of_atoms": 0.097, "formation_energy_eV_per_atom": -0.113, "structure_is_from": "the Materials Project"}], "energy_above_that_mixture_meV_per_atom": 112}, "structure": {"cell": {"a": 2.646, "c": 7.114}, "sites": [["Fe", "1a", 0, 0, 0], ["Ni", "1b", 0, 0, 0.5], ["Ga", "2h", 0.5, 0.5, 0.2637]], "relaxed_in": "r²SCAN", "before_relaxation": {"source": "a calculated one from the Alexandria database", "space_group": "P4/mmm", "cell": {"a": 2.93, "c": 5.682}, "sites": [["Fe", "1a", 0, 0, 0], ["Ni", "1b", 0, 0, 0.5], ["Ga", "2h", 0.5, 0.5, 0.243]]}}, "notes_on_the_results": {"notes": ["The crystal's relaxation moved far from the starting structure.", "Another structure of this formula, one built by analogy in space group Fm-3m, lies 22 meV per atom above the crystal."]}, "run_times": {"relaxation_and_ground_state": ["The learned potential PET-OMat, first guess at the structure, which DFT may not use (4 atoms): 11 s on 4 vCPUs (Intel Xeon).", "r²SCAN single point, 15 runs: from 4 s (4 atoms, 192 k-points, spin-polarised) to 23 s (8 atoms, 486 k-points, spin-polarised, light settings) on 4 vCPUs, summing to 3.1 min.", "r²SCAN single point, 7 runs (spin-polarised): from 8 s (8 atoms, 900 k-points) to 37 s (16 atoms, 480 k-points) on 16 vCPUs (Intel Xeon), summing to 1.8 min.", "r²SCAN relaxation, 2 runs (4 atoms, spin-polarised): 18 s (726 k-points, 4 steps) and 33 s (810 k-points, 16 steps) on 4 vCPUs.", "r²SCAN relaxation, 5 runs (spin-polarised): from 7 s (8 atoms, 400 k-points, 2 steps) to 32 s (8 atoms, 2,166 k-points, 5 steps) on 16 vCPUs (Intel Xeon), summing to 1.8 min.", "r²SCAN single point (8 atoms, 512 k-points, spin-polarised, light settings): 2.7 min on 4 vCPUs (Intel Xeon).", "r²SCAN single point with band energies (4 atoms, 4,332 k-points, bands at 381 k-points, spin-polarised): 14 s on 16 vCPUs (Intel Xeon).", "Together these used 89 vCPU-minutes."]}}